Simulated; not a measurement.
{"formula": "B", "space_group": "Pnnm", "property": "point defect", "of": {"defect": "C on B's site", "site": ["B", "4g", 0.1479, 0.2292, 0]}, "method": {"name": "HSE06 supercell at one k-point, with the atoms held where r²SCAN left them after a search in PBEsol, and corrected for its size", "program": "VASP 6.6.1, with our DFT code for the band gap and the permittivities, and pydefect 0.10.1 for the correction", "known_error": "Twenty donors' levels were 0.13 eV from measured ones on average, but the eight deeper than 0.1 eV were 0.3 off and the worst 1.2."}, "notes": ["Charges from +1 to −1 were calculated, in a supercell of 112 atoms whose images lie 10.1 Å apart. There, at one mean-value k-point, away from Γ, VASP relaxed ten defect structures with PBEsol, and then, with r²SCAN, the best at each charge that the defect held. A relaxation stops, often at its first step in the second functional, once it is predicted to gain under 4 meV more in the first or 8 meV in the second, and that gain is counted. One that runs out of steps may have up to 50 meV left. The size correction (after Kumagai and Oba) uses a static permittivity of 9 to 21 by axis. Of three sites it is on the one that is lowest at a charge of +1, by 0.02 and 0.65 eV in PBEsol. Its other charges were started only there, and on another site its levels may differ. Of the five sites that B has, only three were calculated.", "Only the nearest neighbours are listed, so longer bonds may be left out.", "The remaining notes are on the crystal's structure and ground state.", "A real form can lie above another if it is made at high pressure or temperature. DFT can also misrank two forms, as r²SCAN puts rutile above anatase, and hcp Co above bcc.", "The gap in r²SCAN is typically 20 to 30% too narrow, by our tests."], "caution": "Some of these results are doubtful; see the notes after them.", "structure": {"cell": {"a": 5.032, "b": 5.6, "c": 6.935}, "sites": [["B", "4g", 0.1479, 0.2292, 0], ["B", "4g", 0.3302, 0.9807, 0], ["B", "4g", 0.3357, 0.4924, 0], ["B", "8h", 0.1531, 0.4072, 0.2081], ["B", "8h", 0.1606, 0.7192, 0.1253]], "relaxed_in": "r²SCAN", "starting_structure": "a calculated one from the Materials Project"}, "values": {"host_band_gap_eV": 2.21, "stable_charges": null, "transition_levels": null}, "ground_state": {"method": "r²SCAN", "program": "our DFT code", "energy_above_hull_meV_per_atom": 29, "magnetic_order": "none"}, "notes_on_the_results": {"notes": ["VASP then ran HSE06 on three of the defect's structures and on the perfect cell, with the atoms held. Those are the states that were stable in r²SCAN or might become so, and the hybrid hasn't tested any other charge. The valence-band top is the perfect cell's highest level, moved by r²SCAN's step from its k-point to the true top, and the gap of 2.2 eV is HSE06's by our DFT code.", "A carrier is widely spread in the hybrid. In so small a cell its exchange with itself and the size correction then make its level too deep, so that isn't settled.", "A charge of −1 isn't counted, since its last carriers are probably the band's own, which only so small a cell holds near the defect.", "As the Fermi level rises through the gap, the defect's charge seems to go from +1 to −1. (+1/−1) isn't settled, and came out 2.11 eV above the valence-band top and 0.10 eV below the conduction-band bottom. It takes more than one electron at once, but there the charge 0 lies 0.06 eV higher by a hydrogen-like estimate, so near that a negative U isn't shown.", "Counting from the valence-band top, the study from r²SCAN's energies, in the same gap, has (+1/0) shallow, about 0.043 eV from the conduction-band bottom by a hydrogen-like model.", "At a charge of +1, it has 6 B at 1.62 to 1.77 Å, where B had 6 B at 1.67 to 1.80 Å. At a charge of −1, it has 6 B at 1.61 to 1.80 Å, where B had 6 B at 1.67 to 1.80 Å.", "In HSE06 some of the charge is in a band at a charge of 0, so that state is left out.", "At a charge of −1 a carrier has a wide orbital, which in so small a cell gains up to 0.17 eV too much by exchange with itself, so it may be bound that much less.", "At a charge of −1 the extra electrons spread widely from each of the search's usual starting structures that settled in PBEsol, whose conduction band lies too low. So four distorted starting structures were relaxed again at a k-point where that band lies 0.44 eV higher. The lowest structure that kept those electrons localised wasn't the best at that charge back at the usual k-point. A DX centre isn't ruled out.", "These further numbers aren't settled. A state at a charge of 0 isn't counted, since some of the charge is in a band. If it is counted, then by HSE06's own states, at +1, 0 and −1, (+1/0) lies 0.14 eV below the conduction-band bottom, and (0/−1) lies 0.06 eV below the conduction-band bottom. The energy of so spread an electron depends on the cell. At its one k-point, the perfect crystal's lowest empty level lies 0.25 eV above the conduction-band bottom, and the electron gains up to 0.17 eV by exchange with itself.", "The remaining notes are on the crystal's structure and ground state.", "Another structure of this formula, a measured one (COD 9017847) in space group R-3m, lies 29 meV per atom below the crystal."]}, "run_times": {"this_property": ["Our DFT code, r²SCAN single point (28 atoms, 48 k-points): 5 s on 4 vCPUs (AMD EPYC).", "Our DFT code, HSE06 single point with band energies (28 atoms, 54 k-points, bands at 7 k-points): 84 s on 16 vCPUs (AMD EPYC).", "Our DFT code, r²SCAN single point with band energies (28 atoms, 108 k-points, bands at 4 k-points): 21 s on 4 vCPUs (AMD EPYC 7R43).", "Our DFT code, r²SCAN DFPT Γ-point phonons, permittivity and Born charges with their ground state (28 atoms, 72 k-points, further k-points of its own for the field's response): 5 s on one H100 GPU.", "pydefect, finite-size charge corrections, 13 runs: 2 to 3 s each on 4 vCPUs, summing to 30 s.", "Its runs, timed or not, include those on the perfect crystal, and the semilocal search for the defect's structures."]}}